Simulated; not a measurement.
{"formula": "V2GaC", "space_group": "P6_3/mmc", "property": "dilute substitutional solute", "of": {"solute": "S"}, "method": {"name": "r²SCAN supercell, relaxed in a fixed cell and corrected for its strain", "program": "dft", "known_error": "In pure non-magnetic metals, plain r²SCAN missed 22 measured heats of solution by 0.13 eV on average and up to 0.5, 32 changes of volume by 0.6 Å³ and up to 3.8, with transition metals' the worst, and 18 bindings with a vacancy by 0.07 eV and up to 0.2, and all three heats at saturation were 0.3 to 0.7 eV too high; no compound was checked."}, "notes": ["One atom of S took the place of one of Ga or C or V in a supercell of 96 atoms that repeats every 10.1 Å, and the atoms were relaxed in the fixed cell. Each of three unlike sites was calculated."], "caution": "Some of these results are doubtful; see the notes after them.", "values": {"replaces": "Ga", "heat_of_solution_from_its_element_eV": -0.3, "chemical_potential_of_the_replaced_atom_for_that_heat_from_its_element_eV": -0.66, "heat_of_solution_at_saturation_eV": 1.92, "change_of_volume_Å3_per_solute_atom": -2.9}, "structure": {"cell": {"a": 2.916, "c": 12.786}, "sites": [["V", "4f", "1/3", "2/3", 0.586], ["Ga", "2c", "1/3", "2/3", 0.25], ["C", "2a", 0, 0, 0]], "relaxed_in": "r²SCAN", "starting_structure": "a calculated one from the Materials Project"}, "ground_state": {"method": "r²SCAN", "program": "dft", "energy_above_hull_meV_per_atom": 0, "magnetic_order": "none"}, "notes_on_the_results": {"notes": ["Its heat of solution on Ga is −0.30 eV, counted from orthorhombic S₈ (space group Fddd), so dissolving it gives off heat. That is for the growth of the host that favours the solute most, with a chemical potential, counted from the element at 0 K, of −0.66 eV for Ga, in equilibrium with solid V₂C from the Materials Project. The heat would be 0.01 eV on C and 3.68 eV on V, in the growth that favours each. So those differences needn't be site preferences. The S prefers the site of Ga to that of C by 0.42 eV where the host is grown poorest in Ga, the site of C to that of Ga by 0.03 eV where it is poorest in C, and the site of Ga to that of C by 0.96 eV where it is poorest in V. At saturation the heat on Ga is 1.92 eV, with chemical potentials, counted from the elements at 0 K, of −1.56 eV for S and 0.00 eV for Ga, in equilibrium with solid V₃GaC₂ from OQMD and solid VS from the Materials Project. That heat depends on how stable solid V₃GaC₂ really is, for which only a predicted structure was used. The higher the heat at saturation, the less dissolves.", "With the S on Ga, relaxing moves the nearest atoms: 6 V by 0.11 Å inwards; 6 Ga by 0.15 Å outwards. The S stays on the site, and as nearest neighbours has 6 V at 2.58 Å and 6 Ga at 3.06 Å. By the cell's stress and the host's bulk modulus, each atom of S would shrink the crystal by 2.9 Å³, or 25% of a mean atom's volume. This state has no moments, and no run started with one on the solute.", "On C the S would change the volume by +9.4 Å³, and has 6 V at 2.16 Å. On V it would change the volume by +7.2 Å³, ends 1.13 Å off the site, and has 3 Ga at 2.31 to 2.72 Å, 1 C at 2.49 Å and 2 V at 2.52 Å.", "No site between the atoms was calculated. Each cell was relaxed again after the S had been pushed 0.3 Å off its place, so that no symmetry could hold it. That lowered the cell's energy by 1.68 eV for the lone S on V, and the results above are for that form. A lower form may still have been missed. Zero-point motion and the entropy of vibrations are left out."]}, "run_times": {"this_property": ["Choice of a supercell: 3 s on 16 vCPUs (AMD EPYC).", "r²SCAN single point (8 atoms, 2,160 k-points): 11 s on 4 vCPUs (Intel Xeon 6975P-C).", "r²SCAN single point, 2 runs (8 atoms, 2,160 k-points): 15 to 16 s each on 4 vCPUs (AMD EPYC).", "r²SCAN single point, 8 runs (96 atoms): from 72 s (3×3×3 k-mesh, spin-polarised) to 11 min (180 k-points) on 16 vCPUs (AMD EPYC), summing to 28 min.", "r²SCAN relaxation in a fixed cell, 10 runs (96 atoms, 3×3×3 k-mesh): from 46 s (4 steps) to 6.8 min (13 steps) on 16 vCPUs (AMD EPYC), summing to 23 min.", "Together these used 14 vCPU-hours.", "Its runs, timed or not, include those on the perfect crystal, but not any shared ones behind its elements' energies and its competing phases."]}}